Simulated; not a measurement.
{"formula": "C12H12BN8Tl", "space_group": "P-1", "property": "refractive index and optical absorption", "method": {"name": "r²SCAN+rVV10 by independent particles, moved to HSE06's gap, without excitons, local fields, phonons or spin–orbit coupling", "program": "dft", "known_error": "In our tests on 54 crystals with direct gaps over 1.2 eV, it missed the refractive index measured below the gap by 3% on average, while Abbe numbers were about a quarter too high, and absorption near the edge was often only half the measured."}, "notes": ["Local fields would lower the index and the absorption most for light polarised perpendicular to its chains. If p, d or f levels of Tl form a band edge, spin–orbit coupling mixes them, which can brighten a weak or forbidden transition, though not one that parity forbids, and can shrink the spread between polarisations.", "The onsets share the error of HSE06's gap. In our tests on 56 compounds of Tl, Pb or Bi, HSE06 without spin–orbit coupling missed the measured gap by 0.5 eV on average, and was usually too wide.", "Coordinates of k are in the reciprocal axes of the conventional cell.", "The remaining notes are on the crystal's structure and ground state.", "The gap in r²SCAN+rVV10 is typically 20 to 30% too narrow, by our tests.", "With spin–orbit coupling a gap in r²SCAN+rVV10 is usually too narrow, so it needn't be nearer the real one than the gap without."], "caution": "Some of these results are doubtful; see the notes after them.", "structure": {"cell": {"a": 8.27, "b": 8.737, "c": 10.159, "alpha": 92.44, "beta": 100.66, "gamma": 104.99}, "sites": [["Tl", "2i", 0.0367, 0.3221, 0.1241], ["B", "2i", 0.3998, 0.2877, 0.7227], ["C", "2i", 0.1597, 0.6939, 0.3157], ["C", "2i", 0.1997, 0.0326, 0.7872], ["C", "2i", 0.2026, 0.3025, 0.4944], ["C", "2i", 0.2003, 0.0903, 0.3792], ["C", "2i", 0.2511, 0.4855, 0.8076], ["C", "2i", 0.2511, 0.0727, 1.0027], ["C", "2i", 0.3045, 0.0956, 0.5017], ["C", "2i", 0.3035, 0.7464, 0.1608], ["C", "2i", 0.3195, 0.6789, 0.3661], ["C", "2i", 0.3502, 0.2024, 0.9572], ["C", "2i", 0.3834, 0.7071, 0.7459], ["C", "2i", 0.4676, 0.5975, 0.7178], ["N", "2i", 0.1371, 0.2214, 0.3753], ["N", "2i", 0.1569, 0.967, 0.8949], ["N", "2i", 0.1503, 0.7368, 0.1864], ["N", "2i", 0.2476, 0.6356, 0.8025], ["N", "2i", 0.3056, 0.2319, 0.5759], ["N", "2i", 0.3168, 0.1761, 0.8189], ["N", "2i", 0.3824, 0.4554, 0.7581], ["N", "2i", 0.4121, 0.7129, 0.2664], ["H", "2i", 0.0535, 0.6806, 0.366], ["H", "2i", 0.1475, 0.9797, 0.6853], ["H", "2i", 0.1594, 0.3948, 0.8449], ["H", "2i", 0.1649, -0.0004, 0.2958], ["H", "2i", 0.1806, 0.4139, 0.5252], ["H", "2i", 0.2421, 0.0485, 0.1045], ["H", "2i", 0.3411, 0.7786, 0.0673], ["H", "2i", 0.3756, 0.0149, 0.5423], ["H", "2i", 0.3757, 0.6518, 0.4637], ["H", "2i", 0.4146, 0.8325, 0.7323], ["H", "2i", 0.4383, 0.3099, 1.0101], ["H", "2i", 0.42, 0.3915, 0.3246]], "relaxed_in": "r²SCAN+rVV10", "starting_structure": "a measured one from the Crystallography Open Database"}, "values": {"refractive_index_at_long_wavelengths": 1.79, "electronic_permittivity": 3.2, "refractive_index_at_589_nm": 1.83, "refractive_index_at_589_nm_by_polarisation": {"at 53° from b": 1.8, "at 30° from a": 1.82, "at 21° from c": 1.86}, "birefringence_at_long_wavelengths": 0.053, "birefringence_at_589_nm": 0.058, "abbe_number": 30, "onset_of_direct_absorption_at_1_per_μm_eV": 5.26, "onset_above_band_gap_eV": 0.06, "onset_of_direct_absorption_at_10_per_μm_eV": 5.37, "direct_absorption_at_589_nm_per_μm": 0, "efficiency_of_an_ideal_solar_cell_0.5_μm_thick_by_direct_absorption_percent": 0.0}, "ground_state": {"method": "r²SCAN+rVV10", "program": "dft", "energy_above_hull_meV_per_atom": 178, "magnetic_order": "none"}, "notes_on_the_results": {"notes": ["Every transition is moved up by 0.77 eV, which makes the least direct gap 5.26 eV, as in HSE06. The band gap in HSE06 is 5.20 eV, and without phonons nothing is absorbed between the two.", "The transition across r²SCAN+rVV10's least direct gap, at a point near k = (0.5, −0.33, 0.33), is weak: its Kane energy 2|p|²/m is 0.08 eV, as a mean over polarisations. The first transition at that point whose mean Kane energy is 1 eV or more lies 0.42 eV higher.", "Some polarisation reaches 1 per μm at 5.26 eV, and at 5.39 eV all of them do, a spread of 0.13 eV. The first polarisation lies at 32° from a and the last at 48° from b, 83° apart.", "Up to 12 eV, the mean ε₂, smoothed, has peaks of 4.1 at 6.1 eV and 4.9 at 7.3 eV.", "Spin–orbit coupling, which is left out, narrows the least direct gap by 0.16 eV, and may move the onsets by as much."]}, "run_times": {"this_property": ["HSE06 single point with band energies (68 atoms, 12 k-points, bands at 8 k-points): 46 s on 32 vCPUs (AMD EPYC).", "r²SCAN+rVV10 single point with independent-particle optics, 2 runs (68 atoms, 30 k-points): 51 s (1 k-point for the optics, 104 empty bands) and 14 min (166 empty bands) on 16 vCPUs (AMD EPYC).", "Together these used 4.4 vCPU-hours."]}}